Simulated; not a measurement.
{"formula": "K3Tb2DyO6", "space_group": "C2/m", "property": "band gap", "method": {"name": "HSE06, without phonons or spin–orbit coupling", "program": "our DFT code", "known_error": "In our tests on crystals other than halides to which it gave 4 to 6 eV, HSE06 missed 14 measured band gaps by 0.4 eV on average, nearly always too narrow, and 28 edges of absorption by as much, either way."}, "notes": ["Real 4f levels can lie within the gap, and absorb light below it.", "Coordinates of k are in the reciprocal axes of the conventional cell.", "The remaining notes are on the crystal's structure and ground state.", "Tb and Dy are calculated as trivalent, with their 4f electrons held in the core, so those moments and levels are left out. Their PAW files are pslibrary's, regenerated with an added f projector that was set by agreement with VASP."], "values": {"band_gap_eV": 5.49, "gap_type": "indirect", "valence_top_at": "Γ", "conduction_bottom_at": "zone-boundary point k = (0, 1, 0)", "least_direct_gap_eV": 5.62, "least_direct_gap_at": "zone-boundary point k = (0.5, 0.5, −0.5)"}, "structure": {"cell": {"a": 6.009, "b": 10.407, "c": 6.515, "beta": 107.9}, "sites": [["K", "2a", 0, 0, 0], ["K", "4g", 0, 0.3336, 0], ["Tb", "4h", 0, 0.1667, 0.5], ["Dy", "2d", 0, 0.5, 0.5], ["O", "4i", 0.2306, 0, 0.6869], ["O", "8j", 0.2282, 0.3341, 0.6869]], "relaxed_in": "r²SCAN", "starting_structure": "a calculated one from the Alexandria database"}, "ground_state": {"method": "r²SCAN", "program": "our DFT code", "energy_above_hull_meV_per_atom": 0, "band_gap_eV": 4.44, "magnetic_order_without_4f_moments": "none"}, "notes_on_the_results": {"notes": ["The remaining notes are on the crystal's structure and ground state.", "Tb's filled 4f level can really lie above the anions' bands, and narrow the gap greatly. Tb₂O₃'s measured optical gap is 3.8 eV (quoted by Gillen et al., arXiv:1208.0503), while in our test HSE06 gave 5.1 with Tb's 4f shell frozen."]}, "run_times": {"this_property": ["Our DFT code, HSE06 single point with band energies (12 atoms, 3×3×3 k-mesh, bands at 7 k-points): 97 s on 16 vCPUs (Intel Xeon)."]}}